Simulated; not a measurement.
{"formula": "CsY(SeO4)2", "space_group": "P-3", "property": "electric field gradients and quadrupole couplings", "method": {"name": "r²SCAN", "program": "dft", "known_error": "In our tests on 74 crystals, 83 quadrupole couplings of various elements lay typically 10% from the measured ones, and within 25% four times in five, though small ones can be far off."}, "notes": ["The gradients are for atoms at rest. Vzz is the tensor's principal value of largest size. A coupling is the size of eQVzz/h, for the isotope's tabulated quadrupole moment Q (Stone, IAEA, INDC(NDS)-0833, 2021). A site's number counts its element's sites in the structure's order.", "The remaining notes are on the crystal's structure and ground state.", "The gap in r²SCAN is typically 20 to 30% too narrow, by our tests."], "values": {"sites": {"Cs": {"Vzz_1e21_V_per_m2": 6.08, "asymmetry": 0.0, "isotope": "133Cs", "quadrupole_coupling_size_MHz": 0.505, "highest_NQR_line_MHz": 0.108}, "Y": {"Vzz_1e21_V_per_m2": -2.39, "asymmetry": 0.0}, "Se": {"Vzz_1e21_V_per_m2": -6.3, "asymmetry": 0.0}, "O1": {"Vzz_1e21_V_per_m2": 18.1, "asymmetry": 0.0, "Vzz_axis": "along c (towards a neighbouring Se)", "isotope": "17O", "quadrupole_coupling_size_MHz": 11.2, "highest_NQR_line_MHz": 3.37}, "O2": {"Vzz_1e21_V_per_m2": 16.7, "asymmetry": 0.02, "Vzz_axis": "towards a neighbouring Se", "isotope": "17O", "quadrupole_coupling_size_MHz": 10.3, "highest_NQR_line_MHz": 3.1}}}, "structure": {"cell": {"a": 5.448, "c": 8.954}, "sites": [["Cs", "1a", 0, 0, 0], ["Y", "1b", 0, 0, 0.5], ["Se", "2d", "1/3", "2/3", 0.283], ["O", "2d", "1/3", "2/3", 0.1026], ["O", "6g", 0.0812, 0.3593, 0.3474]], "relaxed_in": "r²SCAN", "starting_structure": "a calculated one from the Alexandria database"}, "ground_state": {"method": "r²SCAN", "program": "dft", "energy_above_hull_meV_per_atom": 0, "magnetic_order": "none"}, "notes_on_the_results": {"notes": ["By Löwdin's projections, O1's p orbital along the axis of Vzz holds 1.34 electrons, and the two across it 1.78 each on average; O2's p orbital along the axis of Vzz holds 1.39 electrons, and the two across it 1.80 each on average. These counts move charge from anions to cations, so they compare only between sites with like neighbours, and to about 0.03 electron. In our tests such counts followed large changes of a gradient, but not always those of about 10%."]}, "run_times": {"this_property": ["r²SCAN single point with electric field gradients (12 atoms, 192 k-points): 9 s on 4 vCPUs (Intel Xeon).", "r²SCAN single point (12 atoms, 192 k-points): 11 s on 4 vCPUs (Intel Xeon).", "Together these used 80 vCPU-seconds."]}}